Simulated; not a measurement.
{"formula": "Cs2SiSeS2", "space_group": "C2/m", "property": "effective masses", "method": {"name": "r²SCAN+rVV10 without spin–orbit coupling or phonons, as the bare bands' conductivity masses, averaged over each edge's carriers at 300 K", "program": "The DFT code and BoltzTraP2 26.3.1", "known_error": "We have no test on bands as narrow as its holes', whose masses depend strongly on the functional, and whose real carriers often hop as small polarons, while in our tests the electrons' masses of 12 semiconductors were 8% off HSE06's."}, "notes": ["A carrier's mass is the harmonic mean over directions.", "The distance to the next band is the least at one k-point, among the states within 0.1 eV of the edge.", "Coordinates of k are in the reciprocal axes of the conventional cell.", "The remaining notes are on the crystal's structure and ground state.", "The gap in r²SCAN+rVV10 is typically 20 to 30% too narrow, by our tests."], "values": {"electron_mass_mₑ": 1.4, "electron_masses_by_direction_mₑ": {"at 20° from [101]": 0.79, "along b": 2.2, "at 2° from [10−1]": 2.5}, "electron_density_of_states_mass_mₑ": 1.7, "effective_density_of_conduction_states_at_300_K_per_cm3": 5.5e+19, "conduction_bottom_at": "zone-boundary point k = (1, 0, −0.5)", "distance_to_the_next_conduction_band_eV": 0.33, "hole_mass_mₑ": 3.4, "hole_masses_by_direction_mₑ": {"along b": 1.9, "at 14° from c": 4.1, "at 14° from the normal to the bc plane": 8.2}, "hole_density_of_states_mass_mₑ": 3.4, "effective_density_of_valence_states_at_300_K_per_cm3": 1.6e+20, "valence_top_at": "zone-boundary point k = (1, 0, 0)", "distance_to_the_next_valence_band_eV": 0.0}, "structure": {"cell": {"a": 13.746, "b": 7.205, "c": 9.963, "beta": 125.11}, "sites": [["Cs", "4i", 0.0735, 0, 0.3559], ["Cs", "4i", 0.2878, 0, 0.1767], ["Si", "4i", 0.3888, 0, 0.8275], ["Se", "4i", 0.3943, 0, 0.6092], ["S", "4g", 0, 0.2756, 0], ["S", "4i", 0.2207, 0, 0.7797]], "relaxed_in": "r²SCAN+rVV10", "starting_structure": "a calculated one, made by putting other elements into a structure from the Materials Project or the Crystallography Open Database and relaxing it with the learned potential PET-OMat"}, "ground_state": {"method": "r²SCAN+rVV10", "program": "dft", "energy_above_hull_meV_per_atom": 0, "magnetic_order": "none"}, "run_times": {"this_property": ["r²SCAN+rVV10 single point with band energies, 5 runs (12 atoms, 30 k-points): from 8 s (bands at 44 k-points) to 24 s (bands at 320 k-points) on 16 vCPUs (AMD EPYC), summing to 92 s.", "BoltzTraP2, band interpolation and Boltzmann transport (12 atoms, 8 bands, 536 irreducible k-points): 6 s on 4 vCPUs (AMD EPYC).", "Together these used 25 vCPU-minutes."]}}